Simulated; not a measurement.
{"title": "Selective deposition: a molecule's loss from a full layer of EtOH [ethanol] on bare W(110), by heat", "notation": "A star marks what is bound to the surface. Where an atom or a bond is called the face's, it may be the layer's.", "scope": "Only a few sorts of loss were searched, and “the by-product” is whatever leaves the layer. The molecule's going back as it came isn't among them. What a scission leaves on the metal wasn't followed further. No other isomer of what leaves was searched.", "series": [{"series": "Selective deposition: a molecule's loss from a layer of EtOH [ethanol] on each surface, by heat", "what_changes": "the surface"}, {"series": "Selective deposition: a molecule's loss from a layer of each inhibitor on bare W(110), by heat", "what_changes": "the inhibitor"}], "method": {"slab": "The slab was cut from the bulk crystal, with 4 atomic layers. The lowest 2 are held at the bulk's places. Its pattern was then repeated in a wider cell. It carries a layer of C₂H₅O from EtOH, held by O–W bonds (EtOH → C₂H₅O* + ½ H₂), with 10 in the cell, or 6.7 per nm². Learned potentials proposed that packing, and it's full by our own criterion. For each sort of loss up to three molecules were tried, from the half that the potential finds better held (or the nearest pairs, for a disulfide), and the easiest is given. A weaker one may go sooner, and the last ones later. For this record DFT relaxed all but the 42 held atoms of the slab's 164 (W₈₄C₂₀H₅₀O₁₀), in a periodic cell of 12.94 by 12.94 Å at 118° (1.48 nm²) that is 27.5 Å high.", "dft": "Plane-wave PAW DFT, with a cutoff of 540 eV (around which the plane waves fade out), a 2×2 mesh of k-points shifted from Γ by 0.5 and 0.5 of a step, Gaussian smearing of 0.2 eV and a dipole correction. Each gas is one molecule in a box, at the same cutoff. Structures were converged on r²SCAN+rVV10's own forces, to 0.03 eV/Å unless a doubt says otherwise, by our optimiser, in which a learned potential only chooses the next point. Each energy is then a single point with a search for lower electronic states, magnetic ones included. The values in optB88-vdW, rev-vdW-DF2 and RPBE are such single points on r²SCAN+rVV10's structures, and not those methods' own minima or saddles. RPBE has no dispersion term, so can put a state that dispersion binds, as it does a large adsorbed molecule, far too high.", "search_for_reactions": "The sorts of reaction were chosen by rule, from the molecule's groups and the face's sites. Each was searched with the potential PET-MAD (PET-MAD-S 1.6, learned from r²SCAN without spin), with D3(BJ) added, from many conformers at a few sites of each kind, by climbing from half-made bonds and by driving them. DFT followed the likeliest paths of the likeliest sorts, going by their tops and by how firmly their products are held. A product is its own path's, and a lower one may lie at another site. A saddle has a negative curvature in DFT, and was followed down on both sides. No barrier was searched for between the layer and a path's own start. A lower path, or another reaction altogether, may exist.", "warnings": "The optimiser's points go through the program's interface for dynamics, which can warn of a trajectory's energy whenever the search jumps to an unrelated structure. A real change of electronic state at a given structure shows against its single point, and is then listed as a doubt.", "states": "All of these are r²SCAN+rVV10's, unless a key names another method. An atom's number is its place in the cell, and a bonded neighbour is any atom within about 1.3 times the sum of the covalent radii, which at a saddle can be a mere contact. Energies count from the surface before the step, with any arriving gas far away. An imaginary wavenumber is from DFT's curvature along a direction that the optimiser's model gave, so its size is a lower limit. Atoms' moments are Hirshfeld's. The dipole is the whole cell's, and is positive where its positive end is on top. Lists of vibrations hold the other atoms still, and so can give a smaller imaginary one. Positions are those of the molecule and the atoms that hold it, with the vacuum along +z."}, "known_errors": ["This method's transition states missed our check against measurements: r²SCAN+rVV10 put 18 of 19, mostly of small molecules on silicon and metals, lower against the gas than experiments do, and was off by 0.38 eV on average (76% of their mean size, or 3.7 decades in a rate at 250 °C), and rev-vdW-DF2 by 0.30 eV (59%). A second check judged r²SCAN+rVV10's mean errors by pass marks that we fixed beforehand. Its measurements are mostly of small molecules, and its desorptions mostly of weakly bound ones, near 200 K. The 55 free-energy barriers to desorption from metals were 22% off, mostly too high, which passes, but is no better than guessing one value for all (rev-vdW-DF2 was 30% off, mostly too low, and misses). Without Au and Ag r²SCAN+rVV10's error is 32%, which would miss. The 31 on bare oxides and graphite were 18% off, which passes (rev-vdW-DF2 was 29% off, and misses). The 20 prefactors of desorption were 1.5 decades off, mostly too high, which only just passes, but is no better than guessing one value for all. The 16 free-energy barriers to a first reaction on metals were 26% off, mostly too low, which misses (rev-vdW-DF2 was 26% off, mostly too low, and misses). The 14 free-energy barriers to a layer's decomposition on metals were 51% off, mostly too high, which misses, and is no better than guessing one value for all (rev-vdW-DF2 was 50% off, and misses). The worst was four times too high, in a perfect layer that left its fragments no free site, and 3 more layers gave no value. The 10 chances that a precursor reacts at a collision were 4.2 decades off, too high in 8, which misses, and is no better than guessing one value for all (rev-vdW-DF2 was 4.0 decades off, too high in 8, and misses). About half of those references are our estimates from the dose that saturates a face, whereas the calculation is for its best site. The 12 chances that H₂ or CH₄ reacts at a collision with a metal were 1.6 decades off, too high in 12, which passes (rev-vdW-DF2 was 1.0 decades off, too high in 10, and passes). The 43 full layers' densities were 27% off, which misses. On metals the outcome was right for 42 of 43 molecules that react on heating, and 18 of 27 that leave whole, which misses. Another 5 of its slowest cases hadn't ended. No rate was checked for a precursor of Mo, Ru or Hf, on a native oxide, or for any precursor on a layer.", "Outside the rates, energies are electronic ones, extrapolated to no smearing, with no zero-point, thermal or entropy terms and no spin–orbit coupling. They hold for this slab and coverage, and the slab's size wasn't varied for this case.", "The layer is one small, perfect patch, and its neighbours' rearranging adds noise to every energy. A molecule beside a gap, a step or an earlier loss may go much sooner. One that has made further bonds to the face or to its neighbours, which this layer leaves out, may go much later.", "These are calculated steps on ideal slabs, and no forecast of whether or where a film grows, even where the methods agree. A rule that we built on such steps called 22 of 50 published cases of selective deposition rightly (44%), where always saying “no selectivity” gets 25."], "doubts": ["Some of these results are doubtful; see the notes after them."], "reactions": [{"sort": "O–C scission", "equation": "C₂H₅O* → C₂H₅* + O*", "reacting_bonds": {"where_the_path's_search_began": "with the C brought to a W atom bonded to one O and ten W, for the third molecule that was tried", "bonds_to_break": ["O119–C118"], "pairs_that_the_search_drew_together": ["C118–W74"]}, "outcome": "One saddle was found on the path. Another proposed path has a saddle 0.19 eV lower in r²SCAN+rVV10, but was passed over, as its product was poorer or its other stages higher or not found.", "values": [{"quantity": "energy of the highest saddle, from the surface before it", "eV": {"r²SCAN+rVV10": 0.79, "optB88-vdW": 0.82, "rev-vdW-DF2": 0.81, "RPBE": 0.99}, "agreement": "The slab's 3 methods with dispersion agree on the sign, and span 0.03 eV, or 4% of r²SCAN+rVV10's value. RPBE, without dispersion, has the same sign as r²SCAN+rVV10."}, {"quantity": "reaction energy with all the products on the surface, from the surface before it", "eV": {"r²SCAN+rVV10": -1.39, "optB88-vdW": -1.13, "rev-vdW-DF2": -1.13, "RPBE": -0.83}, "agreement": "The slab's 3 methods with dispersion agree on the sign, and span 0.26 eV, or 19% of r²SCAN+rVV10's value. RPBE, without dispersion, has the same sign as r²SCAN+rVV10."}], "states": [{"state": "the path's start", "is": "a minimum", "energy_eV": 0.01, "lengths_Å": {"O119–C118": 1.46, "C118–W74": 2.88}, "other_bonds_since_the_reactants": "W69–O119 formed"}, {"state": "the saddle", "is": "a saddle", "energy_eV": 0.79, "lengths_Å": {"O119–C118": 1.98, "C118–W74": 2.86}, "imaginary_wavenumber_per_cm": 695, "bonded_neighbours_Å": {"W74": "O119 2.08, 10 W at 2.65 to 3.19", "C118": "H123 1.08, H124 1.09, C117 1.47", "O119": "W74 2.08, W69 2.16, W73 2.16"}, "bader_charges_e": {"W74": 0.29, "C118": 0.01, "O119": -1.1}, "moments_muB": {"cell": 0.24, "W74": 0.01, "C118": 0.21, "O119": 0.0}, "work_function_eV": 2.72, "dipole_e_Å": 1.91, "other_bonds_since_the_reactants": "W69–O119 formed"}, {"state": "the path's end", "is": "a minimum", "energy_eV": -1.39, "lengths_Å": {"O119–C118": 3.08, "C118–W74": 2.18}, "bonded_neighbours_Å": {"W74": "C118 2.18, 10 W at 2.65 to 3.27", "C118": "H123 1.09, H124 1.10, C117 1.52, W74 2.18", "O119": "W68 2.02, W73 2.07, W69 2.07"}, "bader_charges_e": {"W74": 0.41, "C118": -0.37, "O119": -1.17}, "work_function_eV": 2.93, "dipole_e_Å": 1.74, "other_bonds_since_the_reactants": "W68–O119 and W69–O119 formed, and W74–O119 parted"}], "vibrations_at_its_top": {"method": "r²SCAN+rVV10, harmonic, with imaginary wavenumbers written as negative", "moving_atoms": "CH2O", "zero_point_energy_less_the_reactants_eV": -0.1, "wavenumbers_per_cm": [3229, 3034, 1440, 990, 946, 802, 649, 469, 364, 295, 274, -677]}, "positions_Å": {"the saddle": "W69 4.87 4.86 12.66; W73 7.50 3.27 12.66; W74 7.36 6.07 12.62; C117 7.90 4.73 16.19; C118 7.24 5.82 15.46; O119 6.57 4.70 13.98; H123 6.26 6.19 15.73; H124 7.89 6.58 15.03", "the path's end": "W68 5.06 2.11 12.66; W69 4.95 4.98 12.67; W73 7.53 3.30 12.64; W74 7.38 6.09 12.81; C117 7.85 4.94 15.88; C118 7.27 6.02 14.99; O119 5.86 3.54 13.85; H123 6.26 6.27 15.32; H124 7.84 6.96 15.15"}}, {"sort": "loss of a β hydrogen", "equation": "C₂H₅O* → C₂H₄O + H*", "reacting_bonds": {"where_the_path's_search_began": "with that hydrogen brought to a W atom bonded to one O and ten W, for the third molecule that was tried", "bonds_to_break": ["C118–H123"], "pairs_that_the_search_drew_together": ["H123–W74"], "bonds_free_to_break_or_stay": ["O119–W73", "O119–W74"]}, "outcome": "One saddle was found on the path.", "values": [{"quantity": "energy of the highest saddle, from the surface before it", "eV": {"r²SCAN+rVV10": 0.73, "optB88-vdW": 0.86, "rev-vdW-DF2": 0.75, "RPBE": 0.91}, "agreement": "The slab's 3 methods with dispersion agree on the sign, and span 0.13 eV, or 18% of r²SCAN+rVV10's value. RPBE, without dispersion, has the same sign as r²SCAN+rVV10."}, {"quantity": "reaction energy with all the products on the surface, from the surface before it", "eV": {"r²SCAN+rVV10": 0.07, "optB88-vdW": 0.25, "rev-vdW-DF2": 0.16, "RPBE": 0.41}, "agreement": "The slab's 3 methods with dispersion agree on the sign, and span 0.18 eV, about a value near zero. RPBE, without dispersion, has the same sign as r²SCAN+rVV10."}, {"quantity": "reaction energy with the by-product in the gas, from the surface before it", "eV": {"r²SCAN+rVV10": 1.47, "optB88-vdW": 1.48, "rev-vdW-DF2": 1.34, "RPBE": 0.09}, "agreement": "The slab's 3 methods with dispersion agree on the sign, and span 0.14 eV, or 10% of r²SCAN+rVV10's value. RPBE, without dispersion, has the same sign as r²SCAN+rVV10."}, {"quantity": "desorption energy of the by-product, which includes the surface's relaxation afterwards, with no barrier searched for", "eV": {"r²SCAN+rVV10": 1.41, "optB88-vdW": 1.23, "rev-vdW-DF2": 1.18, "RPBE": -0.33}, "agreement": "The slab's 3 methods with dispersion agree on the sign, and span 0.23 eV, or 16% of r²SCAN+rVV10's value. RPBE, without dispersion, has the opposite sign to r²SCAN+rVV10."}], "states": [{"state": "the saddle", "is": "a saddle", "energy_eV": 0.73, "lengths_Å": {"C118–H123": 1.55, "H123–W74": 2.88, "O119–W73": 2.11, "O119–W74": 2.23}, "imaginary_wavenumber_per_cm": 872, "bonded_neighbours_Å": {"W73": "O119 2.11, 10 W at 2.58 to 3.20", "W74": "O119 2.23, 10 W at 2.65 to 3.18", "C118": "H124 1.09, O119 1.40, C117 1.51, W77 2.54", "O119": "C118 1.40, W73 2.11, W74 2.23", "H123": "W77 1.83, W78 2.09"}, "bader_charges_e": {"W73": 0.3, "W74": 0.22, "C118": 0.38, "O119": -1.2, "H123": -0.24}, "work_function_eV": 2.78, "dipole_e_Å": 1.87, "other_bonds_since_the_reactants": "W77–C118, W77–H123 and W78–H123 formed"}, {"state": "the path's end", "is": "a minimum", "energy_eV": 0.07, "lengths_Å": {"C118–H123": 2.6, "H123–W74": 3.76, "O119–W73": 2.06, "O119–W74": 2.21}, "bonded_neighbours_Å": {"W73": "O119 2.06, 10 W at 2.57 to 3.21", "W74": "O119 2.21, 10 W at 2.67 to 3.17", "C118": "H124 1.09, O119 1.46, C117 1.51, W77 2.28", "O119": "C118 1.46, W73 2.06, W74 2.21", "H123": "W77 1.92, W82 1.96, W78 2.02"}, "bader_charges_e": {"W73": 0.36, "W74": 0.24, "C118": 0.15, "O119": -1.15, "H123": -0.46}, "work_function_eV": 2.84, "dipole_e_Å": 1.82, "other_bonds_since_the_reactants": "W77–C118, W77–H123, W78–H123 and W82–H123 formed"}, {"state": "the surface after the step", "is": "a minimum", "lengths_Å": {"H123–W74": 3.64}, "bonded_neighbours_Å": {"W73": "10 W at 2.63 to 3.14", "W74": "10 W at 2.63 to 3.15", "H123": "W77 1.92, W78 1.97, W82 2.12"}, "bader_charges_e": {"W73": -0.03, "W74": -0.04, "H123": -0.5}, "work_function_eV": 2.88, "dipole_e_Å": 1.78, "other_bonds_since_the_reactants": "W77–H123, W78–H123 and W82–H123 formed"}]}, {"sort": "loss of an alkene", "equation": "C₂H₅O* → C₂H₄ + OH*", "reacting_bonds": {"where_the_path's_search_began": "with a hydrogen going to an O atom bonded to one C and two W, for the third molecule that was tried", "bonds_to_form": ["H120–O119"], "bonds_to_break": ["O119–C118", "C117–H120"]}, "outcome": "Two saddles were found on the path.", "values": [{"quantity": "energy of the highest saddle, from the surface before it", "eV": {"r²SCAN+rVV10": 1.06, "optB88-vdW": 0.97, "rev-vdW-DF2": 0.99, "RPBE": 1.19}, "agreement": "The slab's 3 methods with dispersion agree on the sign, and span 0.09 eV, or 8% of r²SCAN+rVV10's value. RPBE, without dispersion, has the same sign as r²SCAN+rVV10."}, {"quantity": "largest rise to a saddle on the path itself, between the two states that give it in r²SCAN+rVV10", "definition": "The energy of saddle 2 less that of intermediate 2. It's the path's largest rise from a minimum to a later saddle.", "eV": {"r²SCAN+rVV10": 1.75, "optB88-vdW": 1.77, "rev-vdW-DF2": 1.68, "RPBE": 1.81}, "agreement": "The slab's 3 methods with dispersion span 0.09 eV, or 5% of r²SCAN+rVV10's value."}, {"quantity": "reaction energy with all the products on the surface, from the surface before it", "eV": {"r²SCAN+rVV10": 0.17, "optB88-vdW": 0.55, "rev-vdW-DF2": 0.39, "RPBE": 0.8}, "agreement": "The slab's 3 methods with dispersion agree on the sign, and span 0.38 eV, or 224% of r²SCAN+rVV10's value. RPBE, without dispersion, has the same sign as r²SCAN+rVV10."}, {"quantity": "reaction energy with the by-product in the gas, from the surface before it", "eV": {"r²SCAN+rVV10": 0.83, "optB88-vdW": 0.83, "rev-vdW-DF2": 0.77, "RPBE": -0.11}, "agreement": "The slab's 3 methods with dispersion agree on the sign, and span 0.06 eV, or 7% of r²SCAN+rVV10's value. RPBE, without dispersion, has the opposite sign to r²SCAN+rVV10."}, {"quantity": "desorption energy of the by-product, which includes the surface's relaxation afterwards, with no barrier searched for", "eV": {"r²SCAN+rVV10": 0.66, "optB88-vdW": 0.28, "rev-vdW-DF2": 0.38, "RPBE": -0.91}, "agreement": "The slab's 3 methods with dispersion agree on the sign, and span 0.38 eV, or 58% of r²SCAN+rVV10's value. RPBE, without dispersion, has the opposite sign to r²SCAN+rVV10."}], "notes": ["Where two minima follow each other on the path, the saddle between them wasn't located. They can differ in conformation or in bonding."], "states": [{"state": "saddle 1", "is": "a saddle", "energy_eV": 1.06, "lengths_Å": {"H120–O119": 2.99, "O119–C118": 2.01, "C117–H120": 1.09}, "angles_deg": {"C118–O119–H120": 46, "C117–H120–O119": 77}, "imaginary_wavenumber_per_cm": 665, "bonded_neighbours_Å": {"C117": "H121 1.09, H120 1.09, H122 1.10, C118 1.48", "C118": "H123 1.08, H124 1.08, C117 1.48", "O119": "W74 2.06, W73 2.12, W69 2.36", "H120": "C117 1.09"}, "bader_charges_e": {"C117": 0.04, "C118": 0.07, "O119": -1.09, "H120": 0.02}, "moments_muB": {"cell": 0.42, "C117": 0.03, "C118": 0.31, "O119": -0.02, "H120": 0.01}, "work_function_eV": 2.75, "dipole_e_Å": 1.89, "other_bonds_since_the_reactants": "W69–O119 formed"}, {"state": "the path's end", "is": "a minimum", "energy_eV": 0.17, "lengths_Å": {"H120–O119": 0.97, "O119–C118": 2.79, "C117–H120": 2.09}, "bonded_neighbours_Å": {"C117": "H122 1.08, H121 1.09, C118 1.48, W73 2.22", "C118": "H123 1.11, H124 1.13, C117 1.48, W77 2.32, W73 2.33, W74 2.58", "O119": "H120 0.97, W69 2.08, W74 2.14", "H120": "O119 0.97"}, "bader_charges_e": {"C117": -0.28, "C118": -0.49, "O119": -1.22, "H120": 0.58}, "work_function_eV": 2.78, "dipole_e_Å": 1.86, "other_bonds_since_the_reactants": "W69–O119, W73–C117, W73–C118, W77–C118 and W77–H124 formed, and W73–O119 parted"}, {"state": "the surface after the step", "is": "a minimum", "lengths_Å": {"H120–O119": 0.97}, "bonded_neighbours_Å": {"O119": "H120 0.97, W74 2.10, W69 2.18", "H120": "O119 0.97"}, "bader_charges_e": {"O119": -1.21, "H120": 0.55}, "work_function_eV": 2.82, "dipole_e_Å": 1.83, "other_bonds_since_the_reactants": "W69–O119 formed, and W73–O119 parted"}]}], "rates": {"about": "Rates are by transition-state theory, from each named method's energies on r²SCAN+rVV10's structures, with a value for each temperature. The spread is the range of the methods' logarithms. rev-vdW-DF2 and optB88-vdW are close kin, so their agreement shows little. Gases are ideal, with their translation, rigid rotation, symmetry number and spin. Calculated vibrations are r²SCAN+rVV10's harmonic ones, of the whole molecule and of the surface's light atoms that it engages. A small imaginary one counts as real, and any under 50 cm⁻¹ is raised to that. Estimated vibrations come from a rule of ours, which turns a gas's rigid motions into soft vibrations and is fitted to calculated ones, so their prefactors are only typical ones. On 919 calculated states, most of them outside that fit, it misses the free energy's thermal part by 12% on average (about 13-fold in a rate at 280 °C), and by far more with bulky ligands, so it's shifted to match a like calculated state where there is one. Every site is taken to cover 0.2 nm², to match the calculated one, to ignore its neighbours and to trap each molecule that strikes it while it's empty. Desorption follows from that by detailed balance. “At once” marks a constant over kT/h, about 10¹³ s⁻¹, where this theory fails and no spread is given. A reaction's rate is how fast an unreacted site is converted for good, if that were its only reaction. A product can fall back until its by-product leaves, or until a further step uses it up, which is assumed to take a second. Only the time that a site spends unreacted is counted, so a rate can exceed that step's. A layer's group that leaves as a molecule counts as lost only once it's in the gas. Tunnelling, other conformers and a weakly bound molecule's free gliding are left out, so the spread isn't the whole error. These are single steps on an ideal face, and not rates of growth.", "celsius": [150, 250, 350, 450], "reactions": [{"equation": "C₂H₅O* → C₂H₅* + O*", "vibrations": "calculated and estimated", "over_its_transition_state": {"log10_prefactor_per_second_at_250_C": 13.4, "arrhenius_activation_energy_eV_at_250_C": {"r²SCAN+rVV10": 0.73, "rev-vdW-DF2": 0.75, "optB88-vdW": 0.77}, "log10_rate_constant_per_second": {"r²SCAN+rVV10": [4.7, 6.3, 7.5, 8.3], "rev-vdW-DF2": [4.4, 6.1, 7.3, 8.2], "optB88-vdW": [4.2, 6.0, 7.2, 8.0], "spread": [0.5, 0.3, 0.3, 0.3]}}, "log10_reverse_rate_constant_per_second": {"r²SCAN+rVV10": [-13.0, -7.9, -4.5, -2.0], "rev-vdW-DF2": [-10.2, -5.7, -2.6, -0.3], "optB88-vdW": [-10.4, -5.8, -2.7, -0.5], "spread": [2.8, 2.2, 1.9, 1.7]}, "log10_rate_per_site_per_second_if_it_were_the_only_reaction": {"r²SCAN+rVV10": [4.7, 6.3, 7.5, 8.3], "rev-vdW-DF2": [4.4, 6.1, 7.3, 8.0], "optB88-vdW": [4.2, 6.0, 7.2, 7.9], "spread": [0.5, 0.3, 0.3, 0.4]}}, {"equation": "C₂H₅O* → C₂H₄O + H*", "vibrations": "calculated and estimated", "over_its_transition_state": {"log10_prefactor_per_second_at_250_C": 12.9, "log10_rate_constant_per_second": {"r²SCAN+rVV10": [5.9, 7.2, 8.1, 8.8], "rev-vdW-DF2": [5.6, 7.0, 8.0, 8.7], "optB88-vdW": [4.4, 6.0, 7.1, 8.0], "spread": [1.5, 1.2, 1.0, 0.8]}}, "log10_rate_per_site_per_second_if_it_were_the_only_reaction": {"r²SCAN+rVV10": [0.0, 3.3, 5.5, 7.0], "rev-vdW-DF2": [2.6, 5.3, 7.1, 8.2], "optB88-vdW": [1.4, 4.3, 6.2, 7.5], "spread": [2.6, 2.0, 1.6, 1.2]}}, {"equation": "C₂H₅O* → C₂H₄ + OH*", "note": "Its path passes through a minimum at -1.14 eV in r²SCAN+rVV10, and its rate includes the wait there, with another state's vibrations standing in for that minimum's.", "vibrations": "calculated and estimated", "over_its_transition_state": {"log10_prefactor_per_second_at_250_C": 13.6, "log10_rate_constant_per_second": {"r²SCAN+rVV10": [1.6, 3.9, 5.5, 6.6], "rev-vdW-DF2": [2.5, 4.6, 6.0, 7.1], "optB88-vdW": [2.7, 4.8, 6.2, 7.2], "spread": [1.1, 0.9, 0.7, 0.6]}}, "log10_rate_per_site_per_second_if_it_were_the_only_reaction": {"r²SCAN+rVV10": [-6.8, -2.8, -0.2, 1.7], "rev-vdW-DF2": [-5.7, -2.1, 0.5, 2.3], "optB88-vdW": [-6.9, -3.0, -0.3, 1.6], "spread": [1.2, 0.9, 0.8, 0.7]}}]}, "notes_on_the_results": {"doubts": ["The layer is crowded, in that its weakest molecule gains 1.1 eV less than a lone one in r²SCAN+rVV10. Any one molecule's loss can relieve that, so a fast loss may only thin the layer.", "In C₂H₅O* → C₂H₅* + O* nothing was followed to the gas. Its products lie where the path ended, which may be far above their lowest places. So the molecule may decompose nearly as fast as it crosses that top."]}, "run_times": ["r²SCAN+rVV10 relaxation, with the learned potential PET-MAD choosing the steps, 3 runs (157 to 164 atoms): 278 to 461 s each on 16 vCPUs (AMD EPYC, Intel Xeon).", "r²SCAN+rVV10 single point, with a search for lower electronic states, 15 runs (157 to 164 atoms): 787 to 1,992 s each on 16 vCPUs (AMD EPYC, Intel Xeon).", "search for the step's paths with the learned potential PET-MAD and D3(BJ), 3 runs (164 atoms): 2,438 to 7,190 s each on 32 vCPUs (AMD EPYC, Intel Xeon).", "r²SCAN+rVV10 search for saddles and their ends in the DFT code, with the learned potential PET-MAD choosing the steps, 3 runs (164 atoms): 4,816 to 8,133 s each on 16 vCPUs (AMD EPYC).", "r²SCAN+rVV10 search for saddles and their ends in the DFT code, with the learned potential PET-MAD choosing the steps, 2 runs (164 atoms): 14,713 to 16,390 s each on 32 vCPUs (AMD EPYC, Intel Xeon).", "r²SCAN+rVV10 single point, with a search for lower electronic states, 9 runs (164 atoms): 463 to 1,396 s each on 32 vCPUs (AMD EPYC, Intel Xeon).", "rev-vdW-DF2 single point, with a search for lower electronic states (164 atoms): 518 s on 16 vCPUs (AMD EPYC).", "optB88-vdW single point, with a search for lower electronic states (164 atoms): 582 s on 16 vCPUs (AMD EPYC).", "RPBE single point, with a search for lower electronic states (164 atoms): 528 s on 16 vCPUs (AMD EPYC).", "rev-vdW-DF2 single points on 2 structures in the DFT code, with a search for lower electronic states (164 atoms): 1,094 s on 32 vCPUs (Intel Xeon).", "optB88-vdW single points on 2 structures in the DFT code, with a search for lower electronic states (164 atoms): 598 s on 32 vCPUs (AMD EPYC).", "RPBE single points on 2 structures in the DFT code, with a search for lower electronic states (164 atoms): 1,602 s on 32 vCPUs (Intel Xeon).", "r²SCAN+rVV10 relaxation of a molecule in the DFT code, with the learned potential PET-MAD choosing the steps, 2 runs (6 to 7 atoms): 30 to 38 s each on 8 vCPUs (Intel Xeon).", "r²SCAN+rVV10 single point of a molecule in the DFT code, with a search for lower electronic states, 2 runs (6 to 7 atoms): 36 to 67 s each on 8 vCPUs (Intel Xeon).", "rev-vdW-DF2 single point of a molecule in the DFT code, with a search for lower electronic states, 2 runs (6 to 7 atoms): 15 to 57 s each on 8 vCPUs (AMD EPYC, Intel Xeon).", "optB88-vdW single point of a molecule in the DFT code, with a search for lower electronic states, 2 runs (6 to 7 atoms): 11 to 56 s each on 8 vCPUs (AMD EPYC, Intel Xeon).", "RPBE single point of a molecule in the DFT code, with a search for lower electronic states, 2 runs (6 to 7 atoms): 7 to 41 s each on 8 vCPUs (AMD EPYC, Intel Xeon).", "rev-vdW-DF2 single points on 3 structures in the DFT code, with a search for lower electronic states (164 atoms): 2,097 s on 16 vCPUs (Intel Xeon).", "optB88-vdW single points on 3 structures in the DFT code, with a search for lower electronic states (164 atoms): 2,025 s on 16 vCPUs (AMD EPYC).", "RPBE single points on 3 structures in the DFT code, with a search for lower electronic states (164 atoms): 1,156 s on 16 vCPUs (AMD EPYC).", "rev-vdW-DF2 single points on 5 structures in the DFT code, with a search for lower electronic states (164 atoms): 1,926 s on 32 vCPUs (Intel Xeon).", "optB88-vdW single points on 5 structures in the DFT code, with a search for lower electronic states (164 atoms): 1,946 s on 32 vCPUs (AMD EPYC).", "RPBE single points on 5 structures in the DFT code, with a search for lower electronic states (164 atoms): 5,093 s on 32 vCPUs (Intel Xeon).", "r²SCAN+rVV10 force constants by finite differences in the DFT code, 2 runs (164 atoms): 5,789 to 7,879 s each on 32 vCPUs (Intel Xeon).", "r²SCAN+rVV10 force constants by finite differences in the DFT code, 4 runs (164 atoms): 1,270 to 2,856 s each on 16 vCPUs (AMD EPYC, Intel Xeon)."]}